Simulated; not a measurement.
{"material": "amorphous In₆₀Zn₂₇Ga₁₃ oxide", "nominal_atomic_percent": {"Ga": 5.5, "In": 25.37, "O": 57.72, "Zn": 11.42}, "how_its_cells_were_made": "The learned potential PET-MAD-S 1.6 cooled 6 melts of about 100 atoms (starting temperature 2900 to 3300 K) at 65 to 210 K/ps, with its pressure corrected to DFT's, to 45% of their starting temperature, and then to 300 K in a few ps. VASP, in r²SCAN+rVV10 without spin, then relaxed each glass's atoms and volume at 0 K. Springs kept the hot anions from pairing. So fast a quench leaves more disorder than a real glass has, and the composition may really crystallise or unmix.", "cells": 6, "density": {"method": "The volume that VASP's r²SCAN+rVV10 gave after the learned potential's quench.", "known_error": "It was 4% from the measured density (root mean square) in 45 oxide glasses and dense films.", "g_per_cm3": 6.37}, "thermal_conductivity": {"method": "Calculated by the harmonic theory of Allen and Feldman, in r²SCAN+rVV10 without spin, by our plane-wave PAW DFT code. That relaxed each cell's atoms again at its volume, to 0.003 eV/Å, and found its force constants by perturbation theory, at 500 eV and Γ. They were interpolated to 4×4×4 wavevectors, with the long-ranged forces of the Born charges. A mode's diffusivity sums its couplings to the others by the heat flux, and we gave that sum's delta function a Gaussian's standard deviation of 0.93 to 1 meV, which is four spacings of the lower half of the modes. The modes have Bose–Einstein statistics, and the structure is frozen at every temperature. Anharmonicity, the long free paths of sound waves, any electrons' heat and a film's interfaces are left out.", "known_error": "It usually reads low, and it failed its check on films. For about 55 bulk oxide glasses at room temperature, it gave a median 0.8 of the measured value, and 0.65 to 1.1 for eight in ten. About a quarter of those were measured as diffusivities, which we multiplied by our own heat capacities. For 19 oxide and nitride films the median was 0.8 too, but that range was 0.5 to 1.6, and it predicted the changes between one laboratory's films no better than assuming none. In–Zn and In–Ga–Zn oxides read 0.45 to 0.75, and no oxide of Hf or Zr could be checked. Other temperatures are nearly unchecked, and the cold values can be much lower still, as Si₃N₄'s was at 100 K.", "numerical_tests": "In tests on three to fourteen oxide cells each, other k-points, a higher cutoff or HSE06 moved the value at 300 K by under 2%. Twice the atoms moved Al₂O₃'s by 2%, and SiO₂'s by −1 ± 8%. VASP's force constants, with our own sum, agreed within 3% in two cells.", "at_300_k_w_per_m_k": 0.773, "its_standard_error_over_the_cells": 0.007, "by_cell_at_300_k_w_per_m_k": {"1": 0.767, "2": 0.789, "3": 0.778, "4": 0.772, "5": 0.789, "6": 0.744}, "thermal_diffusivity_at_300_k_mm2_per_s": 0.304, "by_temperature_w_per_m_k": {"100 K": 0.447, "150 K": 0.58, "200 K": 0.67, "250 K": 0.731, "300 K": 0.773, "400 K": 0.823, "500 K": 0.849, "600 K": 0.865}}, "minimum_thermal_conductivity": {"method": "Cahill and Pohl's formula, for comparison, with the speeds of sound from Voigt's averages of VASP's r²SCAN+rVV10 elastic constants. For those a learned potential proposed how the ions follow a strain.", "known_error": "For about 75 oxides and nitrides, the value at 300 K was a median 1.0 times the measured one, and 0.7 to 1.6 for eight in ten. Such cells' Young's moduli average about a fifth under the measured ones, so the speeds are probably a tenth low.", "longitudinal_and_transverse_speeds_km_per_s": [5.01, 2.5], "at_300_k_w_per_m_k": 0.9, "at_high_temperature_w_per_m_k": 1.0}, "thermodynamics": {"method": "Our harmonic sums over the same r²SCAN+rVV10 modes of our DFT code, at constant volume.", "known_error": "They weren't checked against measurements. They leave out anharmonicity, expansion, the glass transition and the configurational entropy.", "heat_capacity_j_per_g_k": {"100 K": 0.184, "150 K": 0.264, "200 K": 0.324, "250 K": 0.368, "300 K": 0.399, "400 K": 0.437, "500 K": 0.458, "600 K": 0.47}, "vibrational_entropy_at_300_k_j_per_k_and_mole_of_atoms": 22.6, "zero_point_energy_mev_per_atom": 60.4}, "vibrations": {"method": "Our sums over the same harmonic r²SCAN+rVV10 modes and Allen–Feldman diffusivities of our DFT code, with the cells pooled. A participation ratio is 1 where all atoms share a mode's energy equally.", "known_error": "They weren't checked against measurements. In four cells of various glasses, VASP's wavenumbers agreed within about 5 cm⁻¹ (root mean square). So small a cell describes the lowest band poorly, and overstates a localised mode's participation ratio.", "columns": ["per cent of the modes", "their mean diffusivity in mm²/s", "per cent of the conductivity at 300 K", "their mean participation ratio at Γ", "per cent of the infrared intensity at Γ, by the Born charges of every cell"], "by_wavenumber_per_cm": {"0 to 50": [2.1, 0.763, 6.7, 0.19, 0.3], "50 to 100": [10.1, 0.45, 18.6, 0.29, 1.4], "100 to 150": [12.9, 0.389, 20.2, 0.33, 2.2], "150 to 200": [9.9, 0.366, 14.2, 0.37, 4.4], "200 to 250": [8.7, 0.267, 8.7, 0.36, 5.2], "250 to 300": [7.0, 0.18, 4.5, 0.31, 8.7], "300 to 350": [6.4, 0.206, 4.5, 0.27, 11.2], "350 to 400": [6.4, 0.23, 4.7, 0.25, 15.9], "400 to 450": [6.3, 0.255, 4.8, 0.26, 16.8], "450 to 500": [6.6, 0.253, 4.6, 0.25, 12.4], "500 to 550": [6.8, 0.216, 3.7, 0.26, 7.8], "550 to 600": [6.1, 0.2, 2.8, 0.21, 5.2], "600 to 650": [5.0, 0.146, 1.5, 0.15, 4.1], "650 to 700": [3.6, 0.086, 0.6, 0.09, 2.7], "700 to 750": [1.3, 0.037, 0.1, 0.03, 1.1], "750 to 800": [0.6, 0.013, 0.0, 0.03, 0.5], "800 to 850": [0.1, 0.012, 0.0, 0.02, 0.2]}}, "dielectric_response": {"method": "Perturbation theory in r²SCAN+rVV10 by our DFT code, on a shifted 2×2×2 mesh, with the ions' part from the harmonic modes at Γ. One soft mode can dominate that part in a cell, so these are medians over every cell.", "known_error": "These weren't themselves checked against measurements. In 356 oxide cells both constants were a median 2% above those of a method in VASP, whose static constant erred by about 25% against measured oxides. That one was 1.6 to 1.8 times too high for five of nine films with much La or Zr, and only 0.4 to 0.6 of the four highest measured constants, those of Nb₂O₅, SrTa₂O₆, LaLuO₃ and a bismuth borate.", "electronic_dielectric_constant": 4.38, "static_dielectric_constant": 15.4, "mean_born_charges_e": {"Ga": 2.89, "In": 3.21, "O": -2.11, "Zn": 2.14}}, "notes_on_the_results": {"remarks": ["1 of the 6 melts showed Bragg peaks at first, and ended amorphous only when cooled again, faster."]}, "run_times": ["r²SCAN+rVV10 relaxation, perturbation theory with a field and Allen–Feldman sums in our DFT code, 6 runs (97 to 104 atoms): 609 to 827 s each on 16 vCPUs (AMD EPYC)."]}